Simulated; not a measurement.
{"formula": "AgCu2O4", "space_group": "I4_1/a", "property": "electric field gradients and quadrupole couplings", "method": {"name": "r²SCAN", "program": "dft", "known_error": "In our tests on 74 crystals, 83 quadrupole couplings of various elements lay typically 10% from the measured ones, and within 25% four times in five, though small ones can be far off."}, "notes": ["The gradients are for atoms at rest. Vzz is the tensor's principal value of largest size. A coupling is the size of eQVzz/h, for the isotope's tabulated quadrupole moment Q (Stone, IAEA, INDC(NDS)-0833, 2021).", "The remaining notes are on the crystal's structure and ground state.", "r²SCAN binds monovalent Cu in oxides too weakly against divalent Cu and the metal, by about 0.1 eV for each Cu atom in our test against measurement. So it makes Cu₂O unstable against CuO and Cu, though the real one is stable."], "caution": "Some of these results are doubtful; see the notes after them.", "values": {"sites": {"Ag": {"Vzz_1e21_V_per_m2": -8.25, "asymmetry": 0.0}, "Cu": {"Vzz_1e21_V_per_m2": -5.08, "asymmetry": 0.23, "Vzz_axis": "at 79° to its shortest bond (to O)", "isotope": "63Cu", "quadrupole_coupling_size_MHz": 27.0, "highest_NQR_line_MHz": 13.6}, "O": {"Vzz_1e21_V_per_m2": -12.8, "asymmetry": 0.1, "isotope": "17O", "quadrupole_coupling_size_MHz": 7.91, "highest_NQR_line_MHz": 2.37}}}, "structure": {"origin_choice": 2, "cell": {"a": 5.465, "c": 10.087}, "sites": [["Ag", "4a", 0, 0.25, 0.125], ["Cu", "8d", 0, 0, 0.5], ["O", "16f", 0.1911, 0.0265, 0.3508]], "relaxed_in": "r²SCAN", "starting_structure": "a calculated one from the Alexandria database"}, "ground_state": {"method": "r²SCAN", "program": "dft", "energy_above_hull_meV_per_atom": 59, "magnetic_order": "none"}, "notes_on_the_results": {"notes": ["By Löwdin's projections, Cu's d orbitals hold 9.20 electrons, and dxy + dx²−y² − (dxz + dyz)/2 − dz² is −0.54, with z along the axis of Vzz. These counts move charge from anions to cations, so they compare only between sites with like neighbours, and to about 0.03 electron. A positive imbalance makes Vzz more positive, but uneven p orbitals, which aren't counted, often outweigh it.", "At Ag and O, a coarser mesh of k-points may change the gradient by up to a quarter, or by 0.04 × 10²¹ V/m² where it is small.", "The remaining notes are on the crystal's structure and ground state.", "By the formula's charges, there are holes on its Cu, its Ag or its anions, which r²SCAN may spread too far. So the real crystal may have moments or a gap, as most other salts with such holes do in our calculations."]}, "run_times": {"this_property": ["r²SCAN single point with electric field gradients, 2 runs (14 atoms): 14 s (12×12×12 k-mesh) and 15 s (600 k-points) on 16 vCPUs.", "r²SCAN single point (14 atoms, 600 k-points): 14 s on 16 vCPUs (Intel Xeon).", "Together these used 11 vCPU-minutes."]}}